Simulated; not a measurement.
{"material": "amorphous SiO₂/largely crystalline HfO₂ with an oxide layer of 75% La and 25% Sn", "family": "dipole layers between amorphous silica and largely crystalline hafnia", "design": {"dopant": "Sn", "codopant": "La", "share": 75}, "added_cations_1e14_per_cm2": {"La": 5.44, "Sn": 1.81}, "method": "Learned potentials made this structure. NEP89 quenched the two films, and PET-MAD relaxed them, and then, with every mass set to 25 u, melted the middle of the stack at 5000 K, held it at 3200 K for 4.5 ps, cooled it to 1400 K in 9 ps and then to 100 K, and relaxed it. r²SCAN at 500 eV (PAW, Γ point, dipole correction) then relaxed it for up to 12 steps, towards 0.12 eV/Å. Atoms tagged 0 stayed where the potentials put them, and those tagged 2 moved as one body. The undoped stacks' and crystalline oxides' values were calculated beforehand in the DFT code, with the same PAW files. A threshold shift is the vacuum step of a blank, which is the same stack with a layer of HfO₂, less this stack's.", "check_against_measurements": "This method missed its check: for six elements, differences between mean shifts were 0.32 V off, where 0.25 was allowed and predicting no change gives 0.44. That supports a large change's direction, and not its size. The other quantities are unchecked. No measured shift was compared for Sn.", "limits": "There is no silicon channel, gate metal or fixed charge, and the layer was put at the interface by hand. The potentials have no explicit long-range electrostatics. PET-MAD's energies favour large dipoles more than r²SCAN's do, so it probably exaggerates differences between layers. The slab's free faces can set its gap. The melt's height is fixed by an assumed volume for each oxide, which the added thickness mostly repeats.", "note": "This is one small glass. Its step scatters from glass to glass by 0.6 to 1.2 V, depending on the layer, so only the mean of many is a prediction. A state's shares are as the DFT code divides it among the atoms, and another division would give other shares.", "zero_of_the_shifts": "The blank only adds HfO₂ to HfO₂, which should shift nothing, yet its vacuum step lies 0.26 ± 0.05 V from that of the stack with no layer, for an unknown cause. So the zero of these shifts is unsure by about that much, and those from the blank were mostly more negative than the measured ones.", "threshold_shift_of_all_cells_V": {"mean": -0.511, "standard_error": 0.065, "cells": 123, "mean_from_the_stack_with_no_layer": -0.237}, "r2SCAN": {"vacuum_step_hafnia_less_silica_eV": -1.615, "slab_gap_eV": 4.184, "highest_filled_state_shares": {"Si": 0.04, "O": 0.95, "Hf": 0.0, "La": 0.01, "Sn": 0.0}, "lowest_empty_state_shares": {"Si": 0.01, "O": 0.54, "Hf": 0.13, "La": 0.08, "Sn": 0.24}, "threshold_shift_V": 0.135, "largest_force_left_eV_per_angstrom": 0.036, "dopants": {"La": {"effective_coordination_number": 5.72, "oxygen_bond_angstrom": 2.451, "share_of_its_oxygens_on_Si": 0.47, "share_of_its_oxygens_on_Hf": 0.57}, "Sn": {"effective_coordination_number": 5.4, "oxygen_bond_angstrom": 2.056, "share_of_its_oxygens_on_Si": 0.18, "share_of_its_oxygens_on_Hf": 0.73}}, "Si_O_Si_bridges": 42, "oxygens_on_one_Si": 12, "O_O_bonds": 0}, "structure_from_the_learned_potentials": {"cell_angstrom": [10.5, 10.5, 29.0], "elements": "Si O Si O O O O O O Si O O Si O O O Si O O O Si O O O Si O O O O O Si O Si Si Si Si Si Si O O O O O Si Si O O O Si O O Si O Si Si O O Si O Si O O O O Si O O O O O Si O O Hf O O O O O O O O Hf Hf O Hf O O Hf O O O O O O O O O Hf Hf Hf Hf Hf Hf Hf O Hf O O O O O Hf Hf Hf Hf O O O Hf O O O Hf O O O Hf O O O O O Hf Hf O O O O Hf O Hf O O La O La La O La Sn O O O O O O O Sn O O O La La O", "tags": "001010011000010001111111000001010000111000110110110101100110010001101110211221221112112121212112221212111221111211212211222211222212122112121221111111111111111111111", "positions_angstrom": [[4.132, 8.754, 5.801], [2.688, 8.373, 5.099], [0.835, 6.515, 11.409], [7.721, 10.191, 6.162], [8.407, 8.707, 11.87], [3.812, 10.216, 6.409], [1.936, 1.716, 5.92], [4.675, 2.093, 10.081], [4.086, 10.149, 9.754], [5.612, 3.394, 6.513], [0.353, 2.418, 8.009], [10.269, 0.332, 6.516], [8.254, 7.881, 8.337], [10.038, 2.563, 10.214], [8.756, 3.938, 7.772], [3.432, 5.638, 8.219], [9.342, 2.672, 8.603], [2.058, 1.142, 10.524], [1.506, 2.942, 12.094], [7.504, 3.015, 9.9], [2.38, 8.486, 13.074], [5.602, 3.993, 11.244], [5.553, 9.3, 17.077], [6.889, 4.143, 13.584], [0.407, 1.832, 6.471], [3.043, 1.366, 8.189], [9.001, 9.326, 8.319], [4.945, 4.82, 6.09], [0.233, 7.231, 5.421], [1.412, 6.338, 9.896], [9.237, 6.753, 5.859], [3.579, 7.681, 9.835], [8.638, 3.799, 6.145], [2.546, 6.866, 8.844], [3.883, 5.871, 6.664], [1.753, 7.31, 5.947], [0.931, 4.036, 13.196], [7.046, 9.634, 11.741], [5.842, 8.745, 11.05], [9.83, 2.774, 5.644], [2.514, 5.866, 5.769], [5.71, 3.415, 8.117], [2.936, 1.931, 16.08], [6.273, 0.794, 14.032], [7.04, 8.724, 5.943], [3.06, 7.454, 14.058], [1.662, 9.686, 13.941], [8.46, 1.379, 8.125], [5.898, 3.149, 9.762], [1.237, 7.944, 12.046], [4.424, 7.41, 6.689], [8.316, 7.168, 11.341], [5.634, 8.903, 5.139], [5.557, 3.567, 12.837], [0.725, 1.831, 11.166], [9.16, 6.843, 7.482], [8.917, 5.226, 5.432], [3.468, 1.111, 9.681], [7.898, 7.252, 9.769], [3.354, 1.25, 6.62], [6.888, 8.104, 7.465], [1.333, 5.427, 12.488], [7.098, 3.296, 5.848], [4.581, 2.198, 6.109], [8.854, 0.055, 7.275], [4.946, 0.699, 14.919], [6.608, 9.873, 13.317], [1.863, 7.658, 7.566], [4.22, 3.712, 13.726], [7.289, 6.423, 12.328], [4.265, 8.876, 10.692], [8.114, 7.74, 5.196], [9.067, 1.599, 23.846], [9.048, 10.266, 19.729], [7.971, 5.148, 20.23], [6.258, 1.597, 23.897], [9.068, 5.102, 23.844], [0.372, 6.797, 18.327], [1.328, 3.348, 22.085], [3.824, 8.598, 23.848], [5.443, 6.685, 18.294], [10.318, 8.591, 19.928], [1.152, 8.776, 18.418], [10.362, 10.346, 23.473], [5.93, 1.93, 12.866], [3.929, 3.212, 19.736], [3.818, 1.604, 23.842], [4.962, 1.411, 19.161], [7.696, 1.599, 22.374], [5.804, 6.204, 15.576], [3.859, 6.847, 21.888], [2.595, 3.166, 18.211], [9.074, 8.6, 23.847], [0.073, 3.0, 18.08], [2.92, 5.349, 16.742], [3.815, 5.102, 23.848], [6.257, 5.097, 23.898], [3.853, 3.355, 21.888], [6.416, 4.924, 17.461], [5.112, 6.848, 23.473], [6.627, 8.429, 18.514], [2.447, 5.1, 22.372], [8.98, 3.471, 19.623], [9.365, 6.735, 19.823], [3.877, 7.038, 19.66], [6.578, 3.349, 22.084], [10.365, 6.848, 23.469], [7.622, 1.21, 14.889], [9.735, 6.408, 11.358], [8.306, 1.626, 20.206], [0.17, 0.217, 18.606], [9.104, 3.347, 21.89], [1.32, 4.844, 18.179], [3.549, 3.828, 15.712], [7.695, 5.099, 22.373], [3.756, 10.408, 19.771], [9.107, 10.347, 21.889], [1.009, 5.099, 23.895], [8.204, 6.978, 18.05], [9.594, 6.777, 16.542], [1.008, 1.597, 23.901], [6.264, 8.6, 23.899], [6.582, 10.348, 22.081], [5.108, 3.349, 23.471], [5.101, 8.779, 19.814], [1.736, 3.631, 14.54], [6.583, 6.85, 22.087], [5.115, 10.347, 23.472], [1.332, 10.349, 22.085], [3.858, 10.345, 21.89], [7.762, 10.152, 18.201], [9.108, 6.85, 21.887], [5.442, 4.202, 19.076], [2.451, 8.6, 22.373], [2.444, 1.599, 22.374], [2.665, 1.547, 20.333], [2.84, 7.606, 18.067], [1.334, 6.85, 22.079], [7.853, 8.505, 20.248], [10.358, 3.347, 23.474], [10.458, 4.908, 19.784], [7.7, 8.599, 22.374], [1.015, 8.597, 23.896], [2.55, 8.643, 20.257], [9.404, 3.2, 15.847], [2.617, 10.35, 18.043], [2.669, 1.287, 13.911], [8.314, 2.41, 11.977], [7.435, 0.505, 11.088], [6.067, 1.12, 17.119], [7.321, 6.035, 14.281], [7.876, 3.493, 17.912], [3.496, 9.211, 12.104], [0.341, 1.124, 15.784], [0.126, 8.606, 16.538], [5.416, 3.529, 16.449], [8.134, 5.208, 15.959], [9.856, 3.814, 13.489], [1.439, 1.477, 17.525], [0.192, 5.108, 16.475], [2.85, 5.194, 19.97], [10.387, 0.974, 12.242], [4.069, 7.639, 16.078], [9.874, 9.808, 14.598], [8.759, 7.5, 14.805]]}, "structure_after_r2SCAN": {"cell_angstrom": [10.5, 10.5, 29.0], "elements": "Si O Si O O O O O O Si O O Si O O O Si O O O Si O O O Si O O O O O Si O Si Si Si Si Si Si O O O O O Si Si O O O Si O O Si O Si Si O O Si O Si O O O O Si O O O O O Si O O Hf O O O O O O O O Hf Hf O Hf O O Hf O O O O O O O O O Hf Hf Hf Hf Hf Hf Hf O Hf O O O O O Hf Hf Hf Hf O O O Hf O O O Hf O O O Hf O O O O O Hf Hf O O O O Hf O Hf O O La O La La O La Sn O O O O O O O Sn O O O La La O", "tags": "001010011000010001111111000001010000111000110110110101100110010001101110211221221112112121212112221212111221111211212211222211222212122112121221111111111111111111111", "positions_angstrom": [[4.132, 8.754, 5.801], [2.688, 8.373, 5.099], [0.82, 6.575, 11.361], [7.721, 10.191, 6.162], [8.423, 8.703, 11.807], [3.812, 10.216, 6.409], [1.936, 1.716, 5.92], [4.768, 1.972, 10.046], [4.074, 10.074, 9.553], [5.612, 3.394, 6.513], [0.353, 2.418, 8.009], [10.269, 0.332, 6.516], [8.254, 7.881, 8.337], [10.029, 2.53, 10.184], [8.756, 3.938, 7.772], [3.432, 5.638, 8.219], [9.342, 2.672, 8.603], [2.142, 1.127, 10.553], [1.495, 3.066, 11.902], [7.476, 3.063, 9.918], [2.442, 8.528, 12.88], [5.416, 4.066, 11.084], [5.405, 9.389, 16.794], [6.8, 4.154, 13.387], [0.407, 1.832, 6.471], [3.043, 1.366, 8.189], [9.001, 9.326, 8.319], [4.945, 4.82, 6.09], [0.233, 7.231, 5.421], [1.377, 6.349, 9.855], [9.237, 6.753, 5.859], [3.598, 7.626, 9.84], [8.638, 3.799, 6.145], [2.546, 6.866, 8.844], [3.883, 5.871, 6.664], [1.753, 7.31, 5.947], [0.918, 4.101, 13.051], [7.078, 9.641, 11.603], [5.908, 8.78, 10.839], [9.83, 2.774, 5.644], [2.514, 5.866, 5.769], [5.71, 3.415, 8.117], [2.876, 1.835, 15.791], [6.256, 0.838, 13.753], [7.04, 8.724, 5.943], [3.145, 7.393, 13.713], [1.803, 9.686, 13.841], [8.46, 1.379, 8.125], [5.874, 3.154, 9.731], [1.211, 8.05, 11.913], [4.424, 7.41, 6.689], [8.307, 7.164, 11.287], [5.634, 8.903, 5.139], [5.457, 3.587, 12.656], [0.767, 1.85, 11.087], [9.16, 6.843, 7.482], [8.917, 5.226, 5.432], [3.52, 1.06, 9.643], [7.905, 7.219, 9.732], [3.354, 1.25, 6.62], [6.888, 8.104, 7.465], [1.356, 5.53, 12.461], [7.098, 3.296, 5.848], [4.581, 2.198, 6.109], [8.854, 0.055, 7.275], [4.98, 0.791, 14.701], [6.492, 9.862, 13.122], [1.863, 7.658, 7.566], [4.134, 3.663, 13.565], [7.169, 6.446, 12.153], [4.319, 8.872, 10.56], [8.114, 7.74, 5.196], [8.911, 1.667, 23.459], [8.934, 10.329, 19.359], [7.825, 5.204, 19.822], [6.102, 1.664, 23.509], [8.912, 5.169, 23.456], [0.279, 6.849, 18.006], [1.172, 3.415, 21.697], [3.667, 8.665, 23.46], [5.346, 6.748, 17.992], [10.17, 8.649, 19.566], [1.036, 8.824, 18.084], [10.206, 10.414, 23.086], [5.855, 1.954, 12.591], [3.807, 3.274, 19.366], [3.662, 1.672, 23.455], [4.83, 1.482, 18.815], [7.54, 1.666, 21.986], [5.754, 6.25, 15.374], [3.703, 6.914, 21.5], [2.557, 3.249, 17.739], [8.918, 8.667, 23.46], [0.029, 3.048, 17.814], [2.825, 5.431, 16.462], [3.659, 5.169, 23.46], [6.101, 5.165, 23.51], [3.697, 3.422, 21.5], [6.348, 4.987, 17.183], [4.956, 6.916, 23.086], [6.506, 8.493, 18.17], [2.291, 5.167, 21.984], [8.876, 3.519, 19.279], [9.239, 6.791, 19.455], [3.767, 7.094, 19.304], [6.422, 3.416, 21.696], [10.209, 6.916, 23.081], [7.666, 1.296, 14.47], [9.722, 6.414, 11.369], [8.164, 1.679, 19.83], [0.078, 0.274, 18.281], [8.948, 3.414, 21.502], [1.221, 4.921, 17.867], [3.421, 3.807, 15.576], [7.539, 5.166, 21.986], [3.637, 10.46, 19.393], [8.951, 10.414, 21.502], [0.853, 5.166, 23.507], [8.101, 7.057, 17.693], [9.527, 6.824, 16.213], [0.852, 1.665, 23.513], [6.108, 8.667, 23.511], [6.426, 10.415, 21.694], [4.952, 3.416, 23.084], [4.971, 8.842, 19.475], [1.652, 3.61, 14.397], [6.427, 6.917, 21.699], [4.959, 10.414, 23.084], [1.175, 10.416, 21.698], [3.702, 10.412, 21.503], [7.688, 10.193, 17.811], [8.952, 6.917, 21.5], [5.321, 4.288, 18.797], [2.294, 8.667, 21.986], [2.288, 1.666, 21.986], [2.509, 1.612, 19.929], [2.73, 7.658, 17.738], [1.178, 6.918, 21.692], [7.711, 8.591, 19.884], [10.202, 3.414, 23.086], [10.321, 4.986, 19.46], [7.544, 8.666, 21.987], [0.859, 8.664, 23.509], [2.409, 8.712, 19.892], [9.35, 3.209, 15.583], [2.5, 10.364, 17.692], [2.749, 1.314, 13.6], [8.318, 2.46, 11.947], [7.576, 0.507, 11.028], [6.038, 1.213, 16.839], [7.238, 6.051, 14.069], [7.771, 3.473, 17.581], [3.556, 9.306, 11.949], [0.188, 1.155, 15.514], [0.067, 8.632, 16.194], [5.332, 3.584, 16.208], [8.068, 5.234, 15.709], [9.828, 3.911, 13.277], [1.349, 1.496, 17.181], [0.112, 5.153, 16.164], [2.693, 5.238, 19.611], [10.517, 0.989, 12.227], [3.983, 7.682, 15.785], [9.906, 9.839, 14.229], [8.681, 7.515, 14.498]]}, "run_times": ["melt and quench of 2 cells with the learned potential PET-MAD, 64 runs (165 atoms): 2,073 to 5,273 s each on 4 vCPUs (AMD EPYC, Intel Xeon).", "r²SCAN relaxation, 128 runs (165 atoms): 131 to 2,076 s each on 16 vCPUs (AMD EPYC, Intel Xeon).", "HSE06 single point, 4 runs (165 atoms): 405 to 463 s each on 16 vCPUs (AMD EPYC)."]}